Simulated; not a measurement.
{"formula": "PtCu3", "space_group": "Pm-3m", "property": "relaxed structure and ground state", "method": {"name": "r²SCAN", "program": "dft", "spin_orbit_shift_from": {"band gap": "r²SCAN+SOC", "formation energy": "r²SCAN+SOC"}, "in_general": "The crystal is relaxed with density functional theory in a plane-wave PAW code, using r²SCAN, a meta-GGA functional, with spin. DFT starts from a learned potential's guess (PET-MAD or PET-OMat) where that lies near the starting structure, and from the starting structure too where the guess goes far. A few collinear magnetic orders are tried wherever a moment survives, and the relaxation keeps the starting symmetry unless such an order lowers it. All this is at 0 K, for perfectly ordered crystals, without zero-point energy, spin–orbit coupling, a Hubbard U or long-range dispersion forces."}, "structure": {"cell": {"a": 3.684}, "sites": [["Pt", "1a", 0, 0, 0], ["Cu", "3c", 0, 0.5, 0.5]], "relaxed_in": "r²SCAN", "starting_structure": "a calculated one from the Materials Project", "before_relaxation": {"space_group": "Pm-3m", "cell": {"a": 3.683}, "sites": [["Pt", "1a", 0, 0, 0], ["Cu", "3c", 0, 0.5, 0.5]]}}, "values": {"volume_Å3_per_atom": 12.5, "density_g_per_cm3": 12.81, "formation_energy_eV_per_atom": -0.158, "cohesive_energy_eV_per_atom": 4.5, "band_gap_eV": 0.0, "formation_energy_with_spin_orbit_eV_per_atom": -0.147, "band_gap_with_spin_orbit_eV": 0.0, "magnetic_order": "none"}, "notes_on_the_results": {"notes": ["Relaxed PtCu₃: space group Pm-3m, 4 atoms in the primitive cell, 12.50 Å³ per atom, 12.81 g/cm³", "Neighbours: Pt has 12 Cu at 2.61 Å [cuboctahedron]. Cu has 4 Pt at 2.61 Å and 8 Cu at 2.61 Å [cuboctahedron]. The shortest Pt–Pt distance is 3.68 Å.", "Formation energy: −0.158 eV per atom, from fcc Pt (space group Fm-3m) and fcc Cu (space group Fm-3m).", "Cohesive energy: 4.50 eV per atom, from free atoms. The elements' own are Pt 5.68, Cu 3.89. The calculated values leave out spin–orbit coupling, which lowers the cohesive energy of this crystal by 0.15 eV per atom, to 4.35. That estimate combines the change in its formation energy with those in the elements' own cohesive energies.", "Magnetism: no moments. No lower state came from starting with parallel spins.", "Band gap (r²SCAN): none, so it is a metal. The density of states at the Fermi level, averaged over about 0.1 eV, is 0.39 per eV per atom.", "In r²SCAN it is a metal with spin–orbit coupling and without it. The coupling raises the density of states at the Fermi level by 0.06 per eV per atom, to 0.45.", "In r²SCAN the coupling raises the formation energy by 0.011 eV per atom, to −0.147."]}, "run_times": {"this_calculation": ["r²SCAN single point, 4 runs (4 atoms): from 3 s (686 k-points, spin-polarised, light settings) to 16 s (256 k-points, spin-polarised) on 4 vCPUs, summing to 31 s.", "r²SCAN relaxation, 2 runs (4 atoms): 4 s (686 k-points, 4 steps) and 18 s (4,394 k-points, 2 steps) on 4 vCPUs (Intel Xeon).", "r²SCAN single point with band energies (4 atoms, 864 k-points, bands at 176 k-points): 5 s on 4 vCPUs (Intel Xeon 6975P-C).", "r²SCAN single point with density of states (4 atoms, 2,916 k-points): 6 s on 4 vCPUs (Intel Xeon 6975P-C).", "r²SCAN+SOC single point with density of states (4 atoms, 2,916 k-points): 72 s on 4 vCPUs (AMD EPYC 7R43).", "Together these used 9.1 vCPU-minutes."]}}